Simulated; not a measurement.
{"formula": "Cs3ZnI5", "space_group": "Pnma", "property": "orbital make-up of the electronic states", "method": {"name": "r²SCAN+rVV10, with Löwdin's projections of the states", "program": "our DFT code", "known_error": "In our tests on 61 crystals, our DFT code and VASP agreed within 0.05 eV on a centre and 1 point on a share nine times in ten, but another choice of orbitals often changes a share by 10 to 60% of itself, and typically moves a centre by 0.1 eV, or by 0.3 for an early metal's d and 0.7 for a metal's p."}, "notes": ["Our DFT code projects the states on free atoms' orbitals, made orthogonal by Löwdin's method, and our own script averages over energy, so counts and shares are approximate.", "A shell's centre is the mean energy of the middle 80% of its filled states, over all its element's atoms, and its marks are the means around their 10% and 90% points. Its count includes its share of the bonds, so a formally empty shell has one too.", "In our tests against measurement (in arXiv:1505.05245 and arXiv:2007.11150), r²SCAN put the d states of Zn and Cd 1.6 to 3.2 eV too high.", "Energies are from the valence-band top, and states are counted down to −17 eV. A shell may have gaps between its marks, so its centre is a mean and needn't be a level. Weight in a distant band can pull a mark far out, and the centre too.", "The shares of the highest filled and the lowest empty state are means over any states that are degenerate with them. Those within 0.3 eV can differ, since a flatter band nearby can outweigh that state.", "The empty d shell of Cs isn't projected on, so the other atoms' shares take in part of that weight.", "These states are calculated without spin–orbit coupling, which would split Cs 5p and I 5p.", "The remaining notes are on the crystal's structure and ground state.", "The gap of a halide in r²SCAN+rVV10 is typically 25 to 35% too narrow, by our tests.", "With spin–orbit coupling a gap in r²SCAN+rVV10 is usually too narrow, so it needn't be nearer the real one than the gap without."], "caution": "Some of these results are doubtful; see the notes after them.", "structure": {"cell": {"a": 9.877, "b": 11.583, "c": 14.497}, "sites": [["Cs", "4c", 0.0843, 0.25, 0.0478], ["Cs", "8d", 0.0774, 0.0123, 0.3269], ["Zn", "4c", 0.1865, 0.25, 0.6055], ["I", "4c", 0.1374, 0.25, 0.7824], ["I", "4c", 0.325, 0.25, 0.2642], ["I", "4c", 0.4638, 0.25, 0.9923], ["I", "8d", 0.1904, 0.5588, 0.0625]], "relaxed_in": "r²SCAN+rVV10", "starting_structure": "a measured one from the Crystallography Open Database"}, "values": {"filled_shells": {"Cs 5p": {"electrons_per_atom": 6.0, "centre_eV": -7.29, "lower_mark_eV": -7.4, "upper_mark_eV": -7.2}, "Zn 3d": {"electrons_per_atom": 10.0, "centre_eV": -6.12, "lower_mark_eV": -6.2, "upper_mark_eV": -6.1}, "I 5p": {"electrons_per_atom": 5.7, "centre_eV": -1.07, "lower_mark_eV": -2.6, "upper_mark_eV": -0.3}}, "shares_within_0.3_eV_of_the_valence_band_top_percent": {"I 5p": 97, "the rest": 2}, "shares_within_0.3_eV_of_the_conduction_band_bottom_percent": {"I 5p": 25, "the rest": 75}, "shares_of_the_highest_filled_state_percent": {"I 5p": 97, "the rest": 2}, "shares_of_the_lowest_empty_state_percent": {"I 5p": 18, "the rest": 82}}, "ground_state": {"method": "r²SCAN+rVV10", "program": "our DFT code", "energy_above_hull_meV_per_atom": 0, "magnetic_order": "none"}, "notes_on_the_results": {"notes": ["The highest energy at which Cs 5p holds most of the states is −7.13 eV, and the next band begins 0.95 eV above that.", "The rest of the states lies in shells that aren't named, such as most elements' outer s, or in no orbital, as between the atoms. At the conduction-band bottom it is so large that the named shells are a poor description. Most metals' empty p shells aren't projected on, so their neighbours' counts and shares take in part of that weight.", "The remaining notes are on the crystal's structure and ground state.", "Learned potentials relaxed some other structures of this formula and put them higher, and DFT didn't calculate them, so one may still be lower.", "The ground state's band edges weren't searched for again with spin–orbit coupling, so its gap with that may be too wide."]}, "run_times": {"this_property": ["Our DFT code, r²SCAN+rVV10 single point with density of states (36 atoms, 3×3×3 k-mesh, 120-point k-mesh for the density of states): 4.7 min on 16 vCPUs (AMD EPYC)."]}}